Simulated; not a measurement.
{"formula": "CrP4", "space_group": "C2/c", "property": "electric field gradients and quadrupole couplings", "method": {"name": "r²SCAN", "program": "dft", "known_error": "In our tests on 74 crystals, none a known magnet or with a U, 83 quadrupole couplings lay typically 10% from the measured ones, but small ones can be far off, and in four salts with nearly degenerate d orbitals Fe's Mössbauer splittings were mostly 1.6 to 3 times too large."}, "notes": ["The gradients are for atoms at rest. Vzz is the tensor's principal value of largest size. A coupling is the size of eQVzz/h, for the isotope's tabulated quadrupole moment Q (Stone, IAEA, INDC(NDS)-0833, 2021). A site's number counts its element's sites in the structure's order.", "The gradients are those of the magnetic state, whose order, uneven filling of the orbitals or slight distortion can give a site a gradient or an asymmetry that the structure's symmetry forbids. Where it makes a site's atoms differ, the largest is given. An NQR line leaves out the hyperfine field of that order, which would split it.", "The remaining notes are on the crystal's structure and ground state.", "r²SCAN can give a metal moments that are too large, or that the real one lacks, and can choose the wrong order."], "caution": "Some of these results are doubtful; see the notes after them.", "structure": {"cell": {"a": 5.191, "b": 10.821, "c": 16.849, "beta": 95.53}, "sites": [["Cr", "4e", 0, 0.0235, 0.25], ["Cr", "8f", 0.1622, 0.1668, 0.0884], ["P", "8f", 0.0359, 0.4819, 0.9342], ["P", "8f", 0.055, 0.1739, 0.9472], ["P", "8f", 0.1273, 0.0074, 0.3894], ["P", "8f", 0.1423, 0.3213, 0.3999], ["P", "8f", 0.2052, 0.3212, 0.7722], ["P", "8f", 0.2065, 0.3666, 0.2732]], "relaxed_in": "r²SCAN", "starting_structure": "a guess, made by putting other elements into another crystal's structure, and relaxing or resizing it with learned potentials"}, "values": {"sites": {"Cr1": {"Vzz_1e21_V_per_m2": 3.59, "asymmetry": 0.21, "Vzz_axis": "along c", "isotope": "53Cr", "quadrupole_coupling_size_MHz": 13.0, "highest_NQR_line_MHz": 6.55}, "Cr2": {"Vzz_1e21_V_per_m2": 1.86, "asymmetry": 0.53, "Vzz_axis": "at 88° to its shortest bond (to P)", "isotope": "53Cr", "quadrupole_coupling_size_MHz": 6.76, "highest_NQR_line_MHz": 3.53}, "P1": {"Vzz_1e21_V_per_m2": -6.56, "asymmetry": 0.18}, "P2": {"Vzz_1e21_V_per_m2": -9.51, "asymmetry": 0.62}, "P3": {"Vzz_1e21_V_per_m2": 7.33, "asymmetry": 1.0}, "P4": {"Vzz_1e21_V_per_m2": -6.75, "asymmetry": 0.15}, "P5": {"Vzz_1e21_V_per_m2": -8.58, "asymmetry": 0.86}, "P6": {"Vzz_1e21_V_per_m2": -6.74, "asymmetry": 0.28}}}, "ground_state": {"method": "r²SCAN", "program": "dft", "energy_above_hull_meV_per_atom": 0, "magnetic_order": "ferrimagnetic"}, "notes_on_the_results": {"notes": ["By Löwdin's projections, Cr1's d orbitals hold 5.28 electrons, and dxy + dx²−y² − (dxz + dyz)/2 − dz² is +0.23, with z along the axis of Vzz; Cr2's d orbitals hold 5.28 electrons, and dxy + dx²−y² − (dxz + dyz)/2 − dz² is +0.11, with z along the axis of Vzz. These counts move charge from anions to cations, so they compare only between sites with like neighbours, and to about 0.03 electron. A positive imbalance makes Vzz more positive, but uneven p orbitals, which aren't counted, often outweigh it.", "At P1, P2, P3, P4, P5 and P6, a coarser mesh of k-points may change the gradient by up to a quarter, or by 0.04 × 10²¹ V/m² where it is small.", "Where the asymmetry is near 1, Vzz's sign and axis say little.", "The remaining notes are on the crystal's structure and ground state.", "The crystal's relaxation began in space group P-1 with 30 atoms in the primitive cell, and ended within 0.03 Å of the higher symmetry of space group C2/c."]}, "run_times": {"this_property": ["r²SCAN single point with electric field gradients, 2 runs (30 atoms, spin-polarised): 3.1 min (128 k-points) and 5.0 min (270 k-points) on 16 vCPUs (Intel Xeon).", "r²SCAN single point (30 atoms, 224 k-points, spin-polarised): 4.8 min on 16 vCPUs (Intel Xeon).", "Together these used 3.4 vCPU-hours."]}}